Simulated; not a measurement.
{"formula": "VCrRuGe", "space_group": "F-43m", "property": "relaxed structure and formation energy", "method": {"name": "r²SCAN", "program": "dft", "known_error": "On magnetic metals in our tests, it missed measured formation enthalpies by 0.08 eV per atom and volumes by 2% on average. Its competing phases and elements may have used any of our builds. Put on one zero, their energies agreed within 0.13 meV per atom in nine of ten, but about one magnetic run in fifty ended in another state."}, "notes": ["A learned potential took the relaxation's first steps, and DFT finished it. No distortion of lower symmetry was looked for, except any that an order of spins or orbitals brings, so the crystal may be unstable against one.", "The hull is built from a list of measured and predicted phases of these elements, in the same method. Most of those were relaxed by a learned potential and then loosely by DFT, which in a few left the potential's cell as it was.", "In our tests the cohesive energies of 22 transition metals missed by 0.4 eV per atom on average, and a compound carries its elements' errors in proportion.", "The states at the Fermi level are averaged over about 0.1 eV.", "Our list of phases has no other structure of this formula, so none was compared.", "r²SCAN puts the magnetic metals Cr, Fe and Co too low in energy beside many of their compounds, so one that has been made can seem unstable, most of all where that element is among its competing phases. In our tests, the formation energies of CoSb, Co₂P, Zr₂Co, HfCo₂, FeGe, FeSi and Cr₃Si lay about 0.1 to 0.2 eV per atom above measured ones, but those of Pt's alloys with Cr or Fe (CrPt₃, FePt, FePt₃ and Fe₃Pt) lay about as far below.", "r²SCAN can give a metal moments that are too large, or that the real one lacks, and can choose the wrong order."], "values": {"formation_energy_eV_per_atom": -0.262, "energy_above_hull_meV_per_atom": 59, "cohesive_energy_eV_per_atom": 4.85, "band_gap_eV": 0.0, "states_at_fermi_level_per_eV_per_atom": 0.43, "unenhanced_sommerfeld_coefficient_mJ_per_K2_per_mol_of_atoms": 1.02, "density_g_per_cm3": 8.76, "volume_Å3_per_atom": 13.11, "magnetic_order": "ferrimagnetic", "kind_of_order_is_decided_in_this_method": true, "net_moment_μB_per_formula_unit": 1.0, "dimensions_of_bonding": 3, "is_polar": false, "nearest_neighbours_Å": {"Cr–Ge": 2.57, "V–Ru": 2.57}, "neighbours": {"V": "4 Ru at 2.57 Å, 4 Cr at 2.57 Å and 6 Ge at 2.97 Å", "Cr": "4 Ge at 2.57 Å, 4 V at 2.57 Å and 6 Ru at 2.97 Å", "Ru": "4 V at 2.57 Å, 4 Ge at 2.57 Å and 6 Cr at 2.97 Å", "Ge": "4 Cr at 2.57 Å, 4 Ru at 2.57 Å and 6 V at 2.97 Å"}, "lowest_mixture_of_other_formulas": [{"formula": "V5RuGe2", "space_group": "P-4m2", "share_of_atoms": 0.4, "formation_energy_eV_per_atom": -0.476, "structure_is_by_analogy": true}, {"formula": "Ru2CrGe", "space_group": "Fm-3m", "share_of_atoms": 0.3, "formation_energy_eV_per_atom": -0.301, "structure_is_from": "the Materials Project"}, {"formula": "Cr", "share_of_atoms": 0.175}, {"formula": "Ru2Ge3", "space_group": "Pbcn", "share_of_atoms": 0.125, "formation_energy_eV_per_atom": -0.326, "structure_is_from": "the Materials Project"}], "energy_above_that_mixture_meV_per_atom": 59}, "structure": {"cell": {"a": 5.942}, "sites": [["V", "4a", 0, 0, 0], ["Cr", "4c", 0.25, 0.25, 0.25], ["Ru", "4d", 0.75, 0.75, 0.75], ["Ge", "4b", 0.5, 0.5, 0.5]], "relaxed_in": "r²SCAN", "before_relaxation": {"source": "a calculated one from the Open Quantum Materials Database", "space_group": "F-43m", "cell": {"a": 5.947}, "sites": [["V", "4a", 0, 0, 0], ["Cr", "4c", 0.25, 0.25, 0.25], ["Ru", "4d", 0.75, 0.75, 0.75], ["Ge", "4b", 0.5, 0.5, 0.5]]}}, "notes_on_the_results": {"notes": ["The formation energy is relative to bcc V, antiferromagnetic bcc Cr, hcp Ru and diamond Ge."]}, "run_times": {"relaxation_and_ground_state": ["The learned potential PET-OMat, first guess at the structure, which DFT may not use (4 atoms): 9 s on 4 vCPUs (AMD EPYC).", "r²SCAN single point, 3 runs (4 atoms, spin-polarised): from 7 s (6×6×6 k-mesh) to 15 s (1,024 k-points, light settings) on 4 vCPUs (AMD EPYC), summing to 34 s.", "r²SCAN relaxation (4 atoms, 9×9×9 k-mesh, spin-polarised, 5 steps): 11 s on 4 vCPUs (AMD EPYC).", "r²SCAN relaxation, 2 runs (spin-polarised): 14 s (8 atoms, 392 k-points, 6 steps) and 18 s (4 atoms, 16×16×16 k-mesh, 4 steps) on 16 vCPUs (AMD EPYC).", "r²SCAN single point, 11 runs: from 5 s (4 atoms, 1,024 k-points, light settings) to 31 s (8 atoms, 512 k-points, spin-polarised, light settings) on 4 vCPUs (AMD EPYC), summing to 2.8 min.", "r²SCAN single point, 2 runs (16 atoms, 256 k-points, spin-polarised, light settings): 9 to 15 s each on 16 vCPUs (AMD EPYC).", "r²SCAN single point with band energies, 2 runs (4 atoms, 16×16×16 k-mesh, spin-polarised): 19 s (bands at 5 k-points) and 20 s (bands at 145 k-points) on 4 vCPUs (AMD EPYC).", "Together these used 32 vCPU-minutes."]}}